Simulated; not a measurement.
{"formula": "CsAu3S2", "space_group": "P-3m1", "property": "infrared spectrum", "method": {"name": "r²SCAN+rVV10, from the harmonic vibrations at Γ and the Born charges, with the response to a field in r²SCAN", "program": "dft", "known_error": "In our tests of r²SCAN on 200 measured infrared and Raman lines of 41 crystals, half of the frequencies were within 1.6% and nine in ten within 7%, soft ones worst, but no intensity was compared with a measurement."}, "notes": ["Only a few kinds of bond are examined in naming a mode's motion, so it may also stretch others.", "The lines are at their harmonic, transverse frequencies. Stability away from Γ wasn't calculated. Intensities are areas, averaged over directions and for a mole of the formula as it's written. A relative one has the largest as 100, and is null where symmetry forbids the line. Brackets give the direction of the field that is absorbed. Only the main shares of the kinetic energy are given.", "The values leave out spin–orbit coupling.", "The remaining notes are on the crystal's structure and ground state.", "The gap in r²SCAN+rVV10 is typically 20 to 30% too narrow, by our tests.", "With spin–orbit coupling a gap in r²SCAN+rVV10 is usually too narrow, so it needn't be nearer the real one than the gap without."], "caution": "The crystal's structure or ground state is in some doubt; see the notes after the results.", "structure": {"cell": {"a": 6.218, "c": 4.984}, "sites": [["Cs", "1a", 0, 0, 0], ["Au", "3f", 0.5, 0, 0.5], ["S", "2d", "1/3", "2/3", 0.2021]], "relaxed_in": "r²SCAN+rVV10", "starting_structure": "a measured one from the Crystallography Open Database"}, "values": {"infrared_active_lines": 7, "strongest_line_cm-1": 307, "its_intensity_km_per_mol": 167, "total_intensity_km_per_mol": 263, "highest_polar_longitudinal_frequency_cm-1": 338, "lines": [{"frequency_cm-1": 49, "symmetry": "A1u", "relative_intensity": null, "raman_active": false, "kinetic_energy": "Au 100%"}, {"frequency_cm-1": 50, "symmetry": "A2u (∥ c)", "relative_intensity": 9, "raman_active": false, "kinetic_energy": "Cs 83%, Au 16%"}, {"frequency_cm-1": 51, "symmetry": "Eu (⊥ c)", "relative_intensity": 3, "raman_active": false, "kinetic_energy": "Au 82%, Cs 18%"}, {"frequency_cm-1": 58, "symmetry": "Eu (⊥ c)", "relative_intensity": 19, "raman_active": false, "kinetic_energy": "Cs 65%, Au 34%"}, {"frequency_cm-1": 81, "symmetry": "Eu (⊥ c)", "relative_intensity": 0, "raman_active": false, "kinetic_energy": "Au 88%"}, {"frequency_cm-1": 93, "symmetry": "A2u (∥ c)", "relative_intensity": 1, "raman_active": false, "kinetic_energy": "Au 86%"}, {"frequency_cm-1": 290, "symmetry": "Eg", "relative_intensity": null, "raman_active": true, "kinetic_energy": "S 100%", "motion": "stretches Au–S"}, {"frequency_cm-1": 307, "symmetry": "Eu (⊥ c)", "relative_intensity": 100, "raman_active": false, "kinetic_energy": "S 79%, Au 21%", "motion": "stretches Au–S"}, {"frequency_cm-1": 334, "symmetry": "A2u (∥ c)", "relative_intensity": 26, "raman_active": false, "kinetic_energy": "S 77%, Au 23%", "motion": "stretches Au–S"}, {"frequency_cm-1": 335, "symmetry": "A1g", "relative_intensity": null, "raman_active": true, "kinetic_energy": "S 100%", "motion": "stretches Au–S"}]}, "ground_state": {"method": "r²SCAN+rVV10", "program": "dft", "energy_above_hull_meV_per_atom": 0, "magnetic_order": "none"}, "notes_on_the_results": {"notes": ["By symmetry, the optical modes are A1g + Eg, seen in Raman spectra alone; 3A2u + 4Eu, seen in infrared spectra alone; and A1u, seen in neither.", "The Born charges, as means over directions and each element's atoms, are 1.43 for Cs, 0.20 for Au and −1.02 for S. A line's dipole needn't follow from the mean Born charges, since their principal values run from −0.46 to 1.22 for Au.", "The remaining notes are on the crystal's structure and ground state.", "Learned potentials relaxed some other structures of this formula and put them higher, and DFT didn't calculate them, so one may still be lower."]}, "run_times": {"this_property": ["r²SCAN+rVV10 finite-difference Γ-point phonons with their ground state (6 atoms, 150 k-points): 22 s on 16 vCPUs (AMD EPYC).", "r²SCAN DFPT permittivity and Born charges with their ground state (6 atoms, 150 k-points, further k-points of its own for the field's response): 17 s on 16 vCPUs (AMD EPYC).", "Together these used 10 vCPU-minutes."]}}